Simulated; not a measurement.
{"conductor": "Rh (fcc)", "boundary": "Σ65 (740)[001] symmetric tilt boundary", "disorientation_deg": 30.5, "series": ["The resistance of grain boundaries in Rh (fcc): symmetric tilt about [001]", "The resistance of the Σ65 (740)[001] symmetric tilt boundary in cubic conductors"], "method": "Landauer transmission at zero bias between two semi-infinite perfect crystals, from plane-wave PAW DFT in our DFT code, in r²SCAN, PBEsol and LAK (the meta-GGA of Lebeda, Aschebrock and Kümmel), all on one structure. The junction's potential comes from a slab of 209 atoms, with about 15 Å or more of each crystal, k-points that span 38 Å or more, a Gaussian smearing of 0.1 eV and no search for lower electronic states. Each crystal's potential comes from a bulk run of its own. The plane waves fade out smoothly around 450 eV in r²SCAN, 360 eV in PBEsol and 570 eV in LAK. The conductance per area, G, is averaged over the electrons' energies at 300 K, with the atoms at rest, and is summed over 251 inequivalent k-points in r²SCAN, which the program refined. With G₁ and G₂ the perfect crystals' ballistic conductances, the specific resistance is 1/G − (1/G₁ + 1/G₂)/2, a formula that takes the arriving electrons' directions to be randomised. 1 fΩ m² is 10⁻¹⁵ Ω m². In r²SCAN, PBEsol and LAK we left out the program's second self-consistent run, at 300 K and on refined k-points.", "structure_found_by": "The clean boundary is flat, ordered and at 0 K. 780 trials on interatomic potentials, ranked by the learned potential PET-MAD, proposed its forms. r²SCAN relaxed the best in a periodic bicrystal, whose boundaries are about 13 Å apart, and this is the lowest that ended soundly, or the simplest that ties with it. It was then set between two perfect crystals at r²SCAN's lattice, which were held at the offset of that bicrystal's grains, and r²SCAN relaxed the 19 Å between them again, in a slab with about 7 Å or more of each.", "tests": "On 15 ordered grain boundaries in 11 conductors, 25 Å of each crystal in the slab changed the resistance by at most 0.5%. Relaxing a region about 10 Å thicker around each of those boundaries changed its resistance by at most 2%. As a second code, SIESTA with TBtrans repeated 200 of our smaller ordered boundaries in PBEsol, on the same structures and by the same formula. Of those, 95 had a guest, and 183 were drawn at random. It gave no result on 2 more. Our DFT code's whole resistance differed from SIESTA's by a median 1.3%, and by at most 20%.", "lab_check": "This method missed its lab check. As a share of what measured polycrystals show for each boundary crossed, which is itself uncertain by up to twofold, the median resistance of clean coincidence boundaries was about 90% in Al, 20% in Cu and 20% in Ni. Against less certain measurements it was about 50% in Au and 80% in Mo. Aluminium's coherent twin resisted 9 times as much as in its one measurement, in each of two programs. Earlier studies by this method missed too, as real boundaries in bulk metals resisted more than the calculated ones.", "doubts": ["Some of these results are doubtful; see the notes after them."], "results": {"r²SCAN": {"specific_resistance_fOhm_m2": 0.364, "conductance_per_fOhm_m2": 1.268, "perfect_crystal's_ballistic_conductance_per_fOhm_m2": 2.35, "percent_of_channels_reflected": 46.1, "program's_estimate_of_the_k_sum's_error_in_the_conductance_percent": 0.8}, "PBEsol": {"specific_resistance_fOhm_m2": 0.372, "conductance_per_fOhm_m2": 1.25, "perfect_crystal's_ballistic_conductance_per_fOhm_m2": 2.34, "percent_of_channels_reflected": 46.5, "program's_estimate_of_the_k_sum's_error_in_the_conductance_percent": 0.8}, "LAK": {"specific_resistance_fOhm_m2": 0.353, "conductance_per_fOhm_m2": 1.291, "perfect_crystal's_ballistic_conductance_per_fOhm_m2": 2.37, "percent_of_channels_reflected": 45.6, "program's_estimate_of_the_k_sum's_error_in_the_conductance_percent": 0.9}}, "range_across_methods_as_percent_of_their_mean": 5.3, "resistivity_that_one_such_boundary_across_a_line_every_10_nm_would_add_uOhm_cm": {"r²SCAN": 3.64, "PBEsol": 3.72, "LAK": 3.53}, "copper_calculated_likewise": {"boundary": "Σ65 (740)[001] symmetric tilt boundary", "specific_resistance_fOhm_m2": {"r²SCAN": 0.134, "PBEsol": 0.132, "LAK": 0.137}, "this_boundary's_over_that": {"r²SCAN": 2.7, "PBEsol": 2.8, "LAK": 2.6}}, "the_boundary": {"about": "In r²SCAN, for the clean boundary in the periodic bicrystal. A bond joins atoms within 3.24 Å. An atom is disturbed if its neighbours lie, as a root mean square, over a tenth of the shortest bond from their places in either grain.", "lattice_constants_A": [3.801, 3.801, 3.801], "energy_J_m2": 1.596, "excess_volume_A3_per_A2": 0.35, "repeat's_area_A2": 58.2, "the_boundary's_plane_is": "no mirror or glide plane", "disturbed_atoms_per_nm2": 29.2, "net_bonds_missing_per_nm2": 15.5, "shortest_distances_A": {"bicrystal": {"Rh–Rh": 2.38}, "bulk": {"Rh–Rh": 2.69}}}, "its_electrons": {"method": "r²SCAN", "percent_reflected_at_0.15_eV_below_the_Fermi_level_at_it_and_0.15_eV_above": [47, 46, 45], "least_and_most_Bader_charge_e": {"between_the_crystals": {"Rh": [-0.03, 0.02]}, "in_the_lower_crystal": {"Rh": 0.0}}}, "structure": {"repeat_in_the_plane_A": [[3.8006, 0.0, 0.0], [1.9003, 15.3208, 0.0]], "lower_crystal": {"fills_the_heights_below_A": 3.582, "vectors_A": [[-3.8006, 0.0, 0.0], [1.9003, -15.3208, 0.0], [1.9003, -4.2427, 0.2357]], "atoms_A": [["Rh", 3.801, 12.513, 6.764]]}, "atoms_between_A": [["Rh", 1.9, 6.384, 3.698], ["Rh", 3.801, 2.15, 3.93], ["Rh", 3.801, 13.234, 4.151], ["Rh", 1.9, 8.974, 4.411], ["Rh", 3.801, 4.729, 4.665], ["Rh", 1.9, 0.5, 4.891], ["Rh", 1.9, 11.574, 5.097], ["Rh", 3.801, 7.325, 5.334], ["Rh", 1.9, 3.084, 5.6], ["Rh", 1.9, 14.172, 5.827], ["Rh", 3.801, 9.918, 6.047], ["Rh", 1.9, 5.676, 6.29], ["Rh", 3.801, 1.449, 6.519], ["Rh", 3.801, 12.529, 6.71], ["Rh", 1.9, 8.258, 6.996], ["Rh", 3.801, 4.017, 7.274], ["Rh", 3.801, 15.123, 7.485], ["Rh", 1.9, 10.879, 7.662], ["Rh", 3.801, 6.614, 7.926], ["Rh", 1.9, 2.373, 8.208], ["Rh", 1.9, 13.485, 8.419], ["Rh", 3.801, 9.211, 8.645], ["Rh", 1.9, 4.961, 8.894], ["Rh", 3.801, 0.76, 9.132], ["Rh", 3.801, 11.843, 9.26], ["Rh", 1.9, 7.55, 9.59], ["Rh", 3.801, 3.291, 9.903], ["Rh", 3.801, 14.409, 10.082], ["Rh", 1.9, 10.167, 10.205], ["Rh", 3.801, 5.925, 10.506], ["Rh", 1.9, 1.661, 10.891], ["Rh", 1.9, 12.76, 11.035], ["Rh", 3.801, 8.499, 11.248], ["Rh", 1.9, 4.218, 11.496], ["Rh", 0.0, -0.002, 11.643], ["Rh", 3.801, 11.123, 11.707], ["Rh", 1.9, 6.903, 12.272], ["Rh", 1.9, 9.461, 12.807], ["Rh", 3.801, 13.544, 12.84], ["Rh", 3.801, 2.406, 12.911], ["Rh", 3.801, 5.175, 12.907], ["Rh", 1.9, 15.04, 14.037], ["Rh", 3.801, 10.719, 14.048], ["Rh", 3.801, 7.982, 14.046], ["Rh", 1.9, 3.949, 14.171], ["Rh", 1.9, 12.485, 14.584], ["Rh", 1.9, 1.421, 14.782], ["Rh", 3.801, 5.633, 15.278], ["Rh", 1.9, 9.816, 15.452], ["Rh", 3.801, 14.144, 15.56], ["Rh", 3.801, 3.028, 15.773], ["Rh", 1.9, 7.273, 16.01], ["Rh", 3.801, 11.553, 16.388], ["Rh", 3.801, 0.48, 16.524], ["Rh", 1.9, 4.69, 16.802], ["Rh", 3.801, 8.907, 17.013], ["Rh", 1.9, 13.189, 17.225], ["Rh", 1.9, 2.095, 17.459], ["Rh", 3.801, 6.363, 17.761], ["Rh", 1.9, 10.589, 17.994], ["Rh", 3.801, 14.837, 18.17], ["Rh", 3.801, 3.746, 18.395], ["Rh", 1.9, 7.984, 18.675], ["Rh", 3.801, 12.243, 18.932], ["Rh", 3.801, 1.164, 19.13], ["Rh", 1.9, 5.401, 19.377], ["Rh", 3.801, 9.637, 19.603], ["Rh", 1.9, 13.892, 19.826], ["Rh", 1.9, 2.8, 20.067], ["Rh", 3.801, 7.05, 20.347], ["Rh", 1.9, 11.303, 20.569], ["Rh", 1.9, 0.217, 20.776], ["Rh", 3.801, 4.449, 21.01], ["Rh", 1.9, 8.697, 21.259], ["Rh", 3.801, 12.954, 21.499], ["Rh", 3.801, 1.865, 21.724], ["Rh", 1.9, 6.105, 21.96], ["Rh", 3.801, 10.351, 22.184], ["Rh", 1.9, 14.599, 22.437], ["Rh", 1.9, 3.516, 22.669], ["Rh", 3.801, 7.762, 22.918]], "upper_crystal": {"fills_the_heights_above_A": 23.022, "vectors_A": [[3.8006, 0.0, 0.0], [-1.9003, 15.3208, 0.0], [-1.9003, 4.2427, 0.2357]], "atoms_A": [["Rh", 1.9, 2.808, 20.076]]}}, "notes_on_the_results": {"doubts": ["In the transmission's longer slab r²SCAN leaves a force of 0.13 eV/Å on a relaxed atom."]}, "run_times": ["r²SCAN relaxation between two leads, in our DFT code (141 atoms): 21 s on one H100.", "r²SCAN transmission in our DFT code (209 atoms): 366 s on one H100.", "PBEsol transmission in our DFT code (209 atoms): 332 s on one H100.", "LAK transmission in our DFT code (209 atoms): 356 s on one H100."]}